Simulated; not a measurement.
{"formula": "LaCoP", "space_group": "P6_3/mmc", "property": "magnetic moments under pressure", "method": {"name": "r²SCAN, from cells of slightly less and more volume with the shape and atoms relaxed, at 0 K", "program": "dft", "known_error": "In our tests of r²SCAN on three strongly magnetic metals, the net moment's fall with pressure was within 12% of the measured one in two of them, but three times too small in YFe₂, and in 29 crystals whose d ln m/d ln V was 1 or more, another meta-GGA found no magnetic order in half, and typically differed by a factor of two in the rest."}, "notes": ["The remaining notes are on the crystal's structure and ground state.", "r²SCAN puts the magnetic metals Cr, Fe and Co too low in energy beside many of their compounds, so one that has been made can seem unstable, most of all where that element is among its competing phases.", "r²SCAN can give a metal moments that are too large, or that the real one lacks, and can choose the wrong order."], "caution": "The crystal's structure or ground state is in some doubt; see the notes after the results.", "values": {"log_moment_slope_with_log_volume": 2.81, "hydrostatic_bulk_modulus_GPa": 106}, "structure": {"cell": {"a": 3.941, "c": 8.519}, "sites": [["La", "2a", 0, 0, 0], ["Co", "2c", "1/3", "2/3", 0.25], ["P", "2d", "1/3", "2/3", 0.75]], "relaxed_in": "r²SCAN", "starting_structure": "a calculated one from the Alexandria database"}, "ground_state": {"method": "r²SCAN", "program": "dft", "energy_above_hull_meV_per_atom": 195, "magnetic_order": "antiferromagnetic", "kind_of_order_is_decided_in_this_method": false}, "notes_on_the_results": {"notes": ["With 2% less and more volume (steps of 0.02 in ln V), and the shape and atoms relaxed, in the same magnetic order, the pressure changes by +2.22 and −2.02 GPa, which is a bulk modulus of 106 GPa. Each 1% of volume changes a by 0.28% and c by 0.44%.", "The integral of the spin density's size, which is 0.46 μB per atom, changes by −5.42% when squeezed and by +5.81% when stretched, so d ln m/d ln V is 2.81.", "The remaining notes are on the crystal's structure and ground state.", "Learned potentials relaxed some other structures of this formula and put them higher, and DFT didn't calculate them, so one may still be lower.", "The magnetic order is undecided, since the lowest states are too close to rank with confidence."]}, "run_times": {"this_property": ["r²SCAN relaxation in a fixed cell, 5 runs (12 atoms, 441 k-points, spin-polarised): from 14 s (2 steps) to 32 s (3 steps) on 16 vCPUs, summing to 1.9 min."]}}